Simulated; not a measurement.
{"title": "The residual resistivity of amorphous Ir35Si65", "composition, at.%": {"Ir": 35.0, "Si": 65.0}, "series": ["The residual resistivity of amorphous Ir–Si"], "method": "The Kubo–Greenwood formula, summed by our own script on the levels and velocities of plane-wave PAW DFT in VASP 6.6.1, in r²SCAN, PBEsol and LDA, all on structures that PBEsol relaxed at 400 eV on 2×2×2 k-points. Each method has one self-consistent run on each cell, on 8 other inequivalent k-points, at 400 eV, with a Gaussian smearing of 0.1 eV and the PBE PAW datasets Si and Ir. The runs have no spin, and no moments were tried. A periodic cell conducts perfectly by itself, so each one's conductivity, as a mean over directions, was summed with an added scattering rate η of 0.1 to 0.5 eV (a Lorentzian's half width), and fitted to 1/(ρ + aη) + cη. The result is the cells' mean ρ, and the extrapolation is our own. The atoms are at rest, so it leaves out phonons, as well as grain boundaries, surfaces, spin–orbit coupling and localisation beyond the cell.", "structures found by": "Three glasses of 140 atoms in a cube were quenched on the learned potential PET-MAD-XS, which has no spin, with every mass set to 40 u. Each random packing was held at 4200 K for 4 ps, cooled to 1260 K at a fixed volume, in 20 ps, and then further at zero pressure. The learned potential PET-MAD relaxed its atoms, and PBEsol then relaxed those and its volume. That is a far faster quench than any real one, and a deposited film may be less dense, differently ordered, partly crystalline or of several phases.", "our tests": "We haven't tested the size of the glass's cell, or the speed of its quench.", "lab check": "This method missed its lab check on glasses. r²SCAN (or PBEsol, for one with moments) was off by a factor of 1.5 on average, where our limit for passing is 1.35, against the measured resistivities of 14 amorphous alloys of transition metals with Si, Al or N. It was too low for 12 of them, and sevenfold too low for the richest in Si. It also put two of Ti with Si in the wrong order, among three pairs that differ only in composition. All were of two elements, only one had N, and none had Cu, Ru, Rh, Ir, B, C, O or two transition metals.", "doubts": ["In our lab check, glasses with 65% of Si or more came out too low, by up to sevenfold.", "Some of these results are doubtful; see the notes after them."], "results": {"r²SCAN": {"the residual resistivity, in µΩ·cm": 452, "the same from each cell alone, µΩ·cm": [413, 502, 440], "the same from η of 0.2 to 0.6 eV, µΩ·cm": 444, "states at the Fermi level, per eV and atom": 0.23}, "PBEsol": {"the residual resistivity, in µΩ·cm": 408, "the same from each cell alone, µΩ·cm": [377, 456, 392], "the same from η of 0.2 to 0.6 eV, µΩ·cm": 399, "states at the Fermi level, per eV and atom": 0.25}, "LDA": {"the residual resistivity, in µΩ·cm": 404, "the same from each cell alone, µΩ·cm": [374, 450, 386], "the same from η of 0.2 to 0.6 eV, µΩ·cm": 394, "states at the Fermi level, per eV and atom": 0.26}}, "the methods' range, as % of their mean": 11, "each element's rough share of the states at the Fermi level within the atoms' spheres, in r²SCAN, %": {"Ir": 70, "Si": 30}, "the relaxed cells, in PBEsol": {"density, g/cm³": 9.31, "shortest and typical distance from an atom of the first element to the nearest of the second, Å": {"Ir–Ir": [2.69, 2.87], "Ir–Si": [2.26, 2.36], "Si–Si": [2.27, 2.46]}}, "the first cell": {"vectors, Å": [[12.848, 0.0, 0.0], [0.0, 12.848, 0.0], [0.0, 0.0, 12.848]], "atoms, Å": [["Si", 10.78, 1.18, 2.4], ["Si", 12.21, 11.17, 7.03], ["Si", 8.1, 8.31, 11.68], ["Si", 6.96, 3.41, 2.13], ["Si", 7.69, 1.93, 11.48], ["Si", 7.17, 4.54, 11.92], ["Si", 12.44, 8.48, 6.04], ["Si", 8.85, 10.62, 10.48], ["Si", 10.58, 3.33, 10.09], ["Si", 10.84, 12.71, 10.51], ["Si", 4.46, 6.24, 8.67], ["Si", 6.57, 0.49, 6.02], ["Si", 0.41, 11.21, 4.0], ["Si", 12.07, 1.79, 12.4], ["Si", 4.01, 5.4, 4.93], ["Si", 10.28, 4.37, 0.07], ["Si", 10.11, 7.47, 5.55], ["Si", 8.94, 8.54, 1.96], ["Si", 4.86, 8.81, 2.02], ["Si", 1.96, 4.93, 2.78], ["Si", 12.39, 0.76, 7.03], ["Si", 5.39, 0.96, 1.53], ["Si", 5.24, 1.06, 8.68], ["Si", 3.8, 4.2, 7.12], ["Si", 1.0, 9.7, 1.63], ["Si", 11.59, 5.7, 6.12], ["Si", 2.3, 7.97, 6.42], ["Si", 4.83, 1.32, 11.29], ["Si", 10.74, 2.37, 7.68], ["Si", 3.91, 3.36, 1.24], ["Si", 11.43, 9.62, 11.07], ["Si", 0.88, 4.1, 7.07], ["Si", 0.04, 6.31, 3.36], ["Si", 11.14, 5.89, 10.63], ["Si", 8.32, 1.69, 3.6], ["Si", 1.7, 7.23, 9.35], ["Si", 8.03, 2.58, 7.77], ["Si", 9.1, 12.33, 8.21], ["Si", 11.96, 7.18, 8.91], ["Si", 2.89, 0.04, 8.38], ["Si", 0.21, 11.09, 9.63], ["Si", 1.81, 7.57, 0.18], ["Si", 6.58, 12.14, 3.22], ["Si", 10.88, 11.28, 4.53], ["Si", 5.79, 7.38, 10.22], ["Si", 2.86, 1.27, 1.42], ["Si", 3.46, 8.8, 8.77], ["Si", 7.76, 11.44, 0.96], ["Si", 0.83, 12.49, 0.81], ["Si", 4.03, 12.79, 4.06], ["Si", 3.95, 10.87, 6.01], ["Si", 9.76, 0.79, 5.35], ["Si", 5.06, 8.76, 12.29], ["Si", 10.24, 12.03, 1.05], ["Si", 5.44, 11.66, 11.59], ["Si", 2.18, 1.45, 11.44], ["Si", 0.12, 5.47, 0.86], ["Si", 1.9, 12.65, 5.68], ["Si", 1.59, 2.72, 3.52], ["Si", 11.92, 3.79, 2.18], ["Si", 7.13, 7.13, 5.22], ["Si", 3.13, 10.69, 10.91], ["Si", 4.57, 3.55, 3.44], ["Si", 10.84, 7.67, 3.34], ["Si", 6.7, 11.07, 8.96], ["Si", 8.61, 4.99, 3.57], ["Si", 4.34, 4.16, 10.19], ["Si", 4.62, 7.7, 6.79], ["Si", 10.56, 7.66, 12.65], ["Si", 1.51, 5.45, 11.18], ["Si", 7.28, 6.67, 1.79], ["Si", 2.77, 9.15, 4.19], ["Si", 1.47, 3.13, 0.08], ["Si", 1.04, 9.77, 11.64], ["Si", 8.19, 6.4, 9.48], ["Si", 10.05, 8.53, 8.5], ["Si", 11.71, 2.89, 5.0], ["Si", 2.04, 10.66, 8.29], ["Si", 4.03, 6.58, 2.48], ["Si", 3.44, 2.67, 5.42], ["Si", 3.08, 11.37, 2.07], ["Si", 9.8, 1.66, 0.17], ["Si", 0.6, 3.44, 9.57], ["Si", 0.81, 1.08, 9.2], ["Si", 4.73, 5.01, 12.3], ["Si", 7.03, 3.69, 5.23], ["Si", 7.9, 9.68, 7.15], ["Si", 6.2, 4.3, 8.7], ["Si", 8.92, 9.85, 4.21], ["Si", 6.45, 10.24, 5.29], ["Si", 9.32, 4.95, 7.52], ["Ir", 9.07, 6.05, 11.72], ["Ir", 9.49, 3.27, 2.06], ["Ir", 6.98, 8.68, 3.57], ["Ir", 12.37, 4.07, 11.64], ["Ir", 5.91, 2.82, 0.06], ["Ir", 5.73, 2.68, 6.98], ["Ir", 3.26, 2.18, 9.5], ["Ir", 6.74, 0.18, 10.17], ["Ir", 11.62, 4.63, 8.33], ["Ir", 9.7, 6.21, 1.74], ["Ir", 5.12, 9.71, 10.15], ["Ir", 10.25, 9.77, 6.36], ["Ir", 10.82, 9.92, 2.48], ["Ir", 8.33, 11.81, 6.02], ["Ir", 5.46, 9.73, 7.42], ["Ir", 1.46, 10.26, 6.02], ["Ir", 12.21, 10.73, 0.3], ["Ir", 1.79, 0.15, 3.26], ["Ir", 8.23, 4.08, 9.82], ["Ir", 3.18, 12.46, 12.52], ["Ir", 8.85, 12.6, 11.95], ["Ir", 11.98, 0.6, 4.36], ["Ir", 1.08, 2.16, 5.73], ["Ir", 12.42, 7.75, 1.26], ["Ir", 8.98, 12.13, 3.16], ["Ir", 6.33, 6.69, 12.44], ["Ir", 2.6, 5.28, 0.54], ["Ir", 5.33, 11.44, 1.09], ["Ir", 0.66, 6.53, 7.24], ["Ir", 0.09, 7.58, 11.19], ["Ir", 9.26, 1.44, 9.52], ["Ir", 5.77, 5.58, 6.59], ["Ir", 2.27, 6.79, 4.28], ["Ir", 9.62, 9.85, 12.68], ["Ir", 5.9, 1.6, 3.96], ["Ir", 6.95, 9.12, 0.84], ["Ir", 9.32, 3.18, 5.79], ["Ir", 4.72, 10.52, 3.7], ["Ir", 10.82, 10.77, 9.02], ["Ir", 0.35, 8.81, 3.72], ["Ir", 3.07, 9.67, 0.38], ["Ir", 8.44, 7.2, 7.18], ["Ir", 6.2, 5.44, 3.63], ["Ir", 0.28, 1.8, 1.77], ["Ir", 0.29, 12.79, 11.31], ["Ir", 4.13, 0.51, 6.4], ["Ir", 10.96, 4.9, 4.02], ["Ir", 2.43, 4.91, 8.93], ["Ir", 7.64, 8.75, 9.37]]}, "notes_on_the_results": {"doubts": ["Above about 300 µΩ·cm, localisation and the functionals' too small gaps matter, so the true value may be far higher."]}, "run_times": ["melting and quenching, on the learned potential PET-MAD-XS, 3 runs (140 atoms): 741 to 1,472 s each on 4 vCPUs (AMD EPYC, Intel Xeon).", "relaxations with the learned potential PET-MAD, and not DFT, 3 runs (140 atoms): 23 to 29 s each on 4 vCPUs (Intel Xeon).", "PBEsol relaxation, in VASP, 6 runs (140 atoms): 115 to 1,866 s each on 32 vCPUs (AMD EPYC, Intel Xeon).", "r²SCAN single point with optical matrix elements, in VASP, 3 runs (140 atoms): 645 to 1,010 s each on 32 vCPUs (AMD EPYC).", "PBEsol single point with optical matrix elements, in VASP, 3 runs (140 atoms): 475 to 776 s each on 32 vCPUs (AMD EPYC, Intel Xeon).", "LDA single point with optical matrix elements, in VASP, 3 runs (140 atoms): 450 to 1,077 s each on 32 vCPUs (AMD EPYC)."]}